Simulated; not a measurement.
{"formula": "Bi2TeO6", "space_group": "P2_1/c", "property": "Seebeck coefficient against doping and temperature", "of": {"carriers": "holes"}, "method": {"name": "Boltzmann equation at a constant relaxation time, on HSE06's bands with spin–orbit coupling, as our own script fitted them to its levels and r²SCAN's", "program": "The DFT code and BoltzTraP2 26.3.1", "known_error": "In our only tests with gaps over 1 eV in r²SCAN, on three oxides and TiCoSb, whose gaps reach 2.2 eV, it fell short of all 14 measured coefficients, typically by a third."}, "notes": ["BoltzTraP2 interpolated the bands from 346 k-points that symmetry leaves distinct, and misses further points near the edges by about 2 meV.", "Each mass is that of one parabolic band with as many holes and the same conductivity or Seebeck coefficient.", "The values without an axis are for grains of all orientations side by side. In so low a symmetry the axes are the conductivity's principal ones, which are found anew at each doping and temperature.", "While one sign of carrier conducts, the coefficient depends on how the relaxation time changes with energy, and not on its length. The second set of values has scattering in proportion to the density of states, which in doped crystals missed measurements by more, nearly always falling short, and sometimes had the wrong sign.", "Doping only moves the Fermi level in the static crystal's bands, which is crude at 10²¹ per cm³. Phonon drag and polarons are left out, and whether the crystal can be so doped or so heated isn't calculated.", "The remaining notes are on the crystal's structure and ground state.", "With spin–orbit coupling a gap in r²SCAN is usually too narrow, so it needn't be nearer the real one than the gap without."], "caution": "Some of these results are doubtful; see the notes after them.", "values": {"net_doping_per_cm3": [1e+18, 1e+19, 1e+20, 1e+21], "seebeck_coefficient_microvolt_per_K": {"300 K": [724, 526, 330, 149], "600 K": [795, 597, 399, 202], "900 K": [830, 632, 433, 235]}, "seebeck_coefficient_with_scattering_by_density_of_states_microvolt_per_K": {"300 K": [639, 441, 247, 79], "600 K": [742, 544, 347, 158], "900 K": [801, 602, 404, 212]}, "seebeck_coefficient_by_axis_microvolt_per_K": {"best conducting": {"300 K": [738, 540, 344, 160], "600 K": [805, 607, 408, 211], "900 K": [836, 637, 439, 240]}, "second": {"300 K": [722, 524, 328, 142], "600 K": [789, 591, 392, 195], "900 K": [826, 628, 429, 232]}, "third": {"300 K": [707, 509, 314, 140], "600 K": [786, 587, 389, 194], "900 K": [824, 626, 428, 230]}}, "conductivity_over_relaxation_time_1e18_per_ohm_m_s": {"300 K": [0.0081, 0.081, 0.8, 7.1], "600 K": [0.0052, 0.052, 0.51, 4.6], "900 K": [0.0037, 0.037, 0.37, 3.4]}, "conductivity_over_relaxation_time_by_axis_1e18_per_ohm_m_s": {"best conducting": {"300 K": [0.0096, 0.096, 0.95, 9.0], "600 K": [0.0067, 0.067, 0.67, 6.2], "900 K": [0.005, 0.05, 0.5, 4.7]}, "second": {"300 K": [0.0081, 0.081, 0.81, 7.1], "600 K": [0.005, 0.05, 0.49, 4.4], "900 K": [0.0035, 0.035, 0.34, 3.2]}, "third": {"300 K": [0.0065, 0.065, 0.63, 5.2], "600 K": [0.0037, 0.037, 0.37, 3.3], "900 K": [0.0026, 0.026, 0.25, 2.3]}}, "fermi_level_below_the_valence_band_top_eV": {"300 K": [-0.15, -0.09, -0.03, 0.04], "600 K": [-0.37, -0.25, -0.13, -0.01], "900 K": [-0.61, -0.43, -0.25, -0.07]}, "conductivity_mass_in_electron_masses": {"300 K": [3.5, 3.5, 3.5, 4.0], "600 K": [5.5, 5.5, 5.5, 6.1], "900 K": [7.7, 7.7, 7.7, 8.3]}, "seebeck_mass_in_electron_masses": {"300 K": [6.0, 6.0, 6.0, 6.1], "600 K": [5.2, 5.2, 5.2, 4.9], "900 K": [4.5, 4.5, 4.5, 4.3]}, "highest_power_factor_over_relaxation_time_1e10_W_per_m_K2_s": {"300 K": 16, "600 K": 19, "900 K": 19}, "doping_at_that_power_factor_per_cm3": {"300 K": 8e+20, "600 K": 1e+21, "900 K": 1e+21}, "seebeck_coefficient_at_that_power_factor_microvolt_per_K": {"300 K": 166, "600 K": 202, "900 K": 235}, "gap_of_these_bands_eV": 4.46}, "structure": {"cell": {"a": 5.453, "b": 6.813, "c": 9.426, "beta": 123.48}, "sites": [["Bi", "4e", 0.2901, 0.1055, 0.7693], ["Te", "2a", 0, 0, 0], ["O", "4e", 0.1354, 0.0913, 0.2248], ["O", "4e", 0.2648, 0.7799, 0.0977], ["O", "4e", 0.3117, 0.1455, 0.0067]], "relaxed_in": "r²SCAN", "starting_structure": "a calculated one from the Open Quantum Materials Database"}, "ground_state": {"method": "r²SCAN", "program": "dft", "energy_above_hull_meV_per_atom": 27, "magnetic_order": "none"}, "notes_on_the_results": {"notes": ["The bands are r²SCAN's, corrected by a fit to HSE06's own levels at 60 k-points. Near the edges the fit misses a point that is left out of it by about 20 meV, on average.", "The bands have a gap of 4.46 eV, against a gap of 3.69 eV in r²SCAN with spin–orbit coupling.", "Within 0.3 eV of their top, the valence bands have maxima at the zone-boundary point k = (0, 0, 0.5) (one valley, shared by 2 bands), at the zone-boundary point k = (0, 0.5, 0.5) (one valley, 0.10 eV lower), at a point near k = (0.08, 0.27, 0.13) (4 valleys, 0.24 eV lower) and at the zone-boundary point k = (0.5, 0.5, −0.5) (one valley, 0.29 eV lower). Here k is in the reciprocal axes of the conventional cell. Near the valence band's top the fit misses one of HSE06's own levels by 49 meV, so a valley there may be only the fit's, and the holes' masses and coefficients may be well off. Valleys with a barrier of under 15 meV between them count as one.", "The highest power factor is sought among the dopings of 10¹⁷ to 10²¹ per cm³ that give the coefficient the carriers' own sign, and leave the Fermi level within 0.5 eV of the gap. At 600 and 900 K it is still rising at one of those limits.", "The remaining notes are on the crystal's structure and ground state.", "The crystal's relaxation moved far from the starting structure.", "The crystal lies 27 meV per atom above another structure of this formula, one from our own calculations in space group P2_1/c too but with its atoms arranged differently.", "Another structure of this formula, one from the Materials Project in space group Cmce, lies 19 meV per atom below the crystal.", "Without spin–orbit coupling, a wide gap in r²SCAN of an oxide of Bi is typically within about 10% of the measured edge of absorption."]}, "run_times": {"this_property": ["r²SCAN+SOC single point with band energies, 7 runs (18 atoms, 36 k-points): from 14 s (bands at 6 k-points) to 53 s (bands at 84 k-points) on 16 vCPUs (AMD EPYC), summing to 4.6 min.", "Gaussian-process model of a hybrid's correction to the bands, 5 runs: 2 to 5 s each on 4 vCPUs (AMD EPYC), summing to 17 s.", "HSE06+SOC single point with band energies, 4 runs (18 atoms, 12 k-points, light settings): from 2.1 min (bands at 18 k-points) to 2.8 min (bands at 12 k-points) on 16 vCPUs (AMD EPYC), summing to 9.4 min.", "BoltzTraP2, band interpolation and Boltzmann transport (18 atoms, 13 bands, 346 irreducible k-points): 6 s on 4 vCPUs (AMD EPYC).", "BoltzTraP2, band interpolation and search for valleys (18 atoms, 13 bands, 346 irreducible k-points): 3 s on 4 vCPUs (AMD EPYC).", "Together these used 3.8 vCPU-hours."]}}